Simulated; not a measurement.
{"formula": "GaP3O9", "space_group": "Cc", "property": "dielectric response", "method": {"name": "r²SCAN perturbation theory, at 0 K", "program": "dft", "known_error": "In our tests against measurements, in r²SCAN, electronic permittivities of main-group and closed-shell compounds were typically 4% too high (65 crystals), and static ones under 20 were 4% off (85, mostly measured at room temperature)."}, "notes": ["The indices and the reflectance, at normal incidence, hold well below the gap and above the vibrations, and the polarisability is by Clausius and Mossotti's relation. A single permittivity is a mean over directions, and the single index and the reflectance follow from the mean electronic permittivity. The principal indices are listed lowest first, and the birefringence is their spread.", "Tensors have x along a and y in the plane of a and b, and a Born tensor is that of the atom at its site's listed position, with a row for each direction of the field. An element's sites are numbered in the structure's order.", "The listed frequencies are harmonic, at Γ and transverse, with each degenerate set given once. Stability away from Γ wasn't calculated.", "The static permittivity is for a cell that keeps its shape, so it leaves out any part from a piezoelectric strain.", "The remaining notes are on the crystal's structure and ground state.", "A crystal with this formula and space group has been made, but this one began from another, predicted structure, and needn't have the same arrangement of atoms.", "The gap in r²SCAN is typically 20 to 30% too narrow, by our tests."], "caution": "The crystal's structure or ground state is in some doubt; see the notes after the results.", "structure": {"cell": {"a": 13.005, "b": 6.403, "c": 9.331, "beta": 126.53}, "sites": [["Ga", "4a", 0, 0.239, 0], ["P", "4a", 0.1354, 0.1022, 0.8214], ["P", "4a", 0.2432, 0.4513, 0.7362], ["P", "4a", 0.3628, 0.0859, 0.676], ["O", "4a", 0.026, 0.1154, 0.8327], ["O", "4a", 0.1186, 0.0378, 0.1819], ["O", "4a", 0.1524, 0.4046, 0.0892], ["O", "4a", 0.1656, 0.3294, 0.7906], ["O", "4a", 0.2653, 0.0525, 0.0084], ["O", "4a", 0.2783, 0.2832, 0.6465], ["O", "4a", 0.3589, 0.4596, 0.4028], ["O", "4a", 0.3988, 0.0277, 0.3392], ["O", "4a", 0.4684, 0.1514, 0.6659]], "relaxed_in": "r²SCAN", "starting_structure": "a calculated one from the Alexandria database"}, "values": {"static_permittivity": 5.94, "electronic_permittivity": 2.62, "ionic_permittivity": 3.32, "refractive_index": 1.62, "principal_refractive_indices": [1.609, 1.617, 1.625], "birefringence": 0.016, "reflectance_below_the_gap": 0.056, "electronic_polarisability_Å3_per_formula_unit": 13.0, "static_permittivity_tensor": [[5.86, 0, -0.02], [0, 6.21, 0], [-0.02, 0, 5.75]], "electronic_permittivity_tensor": [[2.64, 0, -0.01], [0, 2.62, 0], [-0.01, 0, 2.59]], "born_charges_e": [{"site": "Ga", "mean": 3.63, "tensor": [[3.69, -0.03, -0.41], [0.16, 3.61, -0.03], [0.5, -0.14, 3.58]]}, {"site": "P1", "mean": 3.83, "tensor": [[3.76, 0.62, 0.09], [-0.42, 3.72, -0.13], [-0.25, 0.01, 4.0]]}, {"site": "P2", "mean": 3.83, "tensor": [[3.81, -0.25, 0.23], [0.26, 4.21, 0.19], [-0.13, -0.13, 3.47]]}, {"site": "P3", "mean": 3.84, "tensor": [[3.89, -0.16, 0.39], [0.08, 3.76, -0.14], [-0.49, 0.45, 3.87]]}, {"site": "O1", "mean": -1.59, "tensor": [[-2.37, 0.23, 0.38], [0.37, -1.15, -0.15], [0.34, -0.15, -1.26]]}, {"site": "O2", "mean": -1.6, "tensor": [[-1.22, 0.07, 0.08], [-0.19, -1.7, 0.79], [0.2, 0.78, -1.88]]}, {"site": "O3", "mean": -1.62, "tensor": [[-1.42, -0.44, -0.46], [-0.43, -1.76, -0.71], [-0.45, -0.61, -1.67]]}, {"site": "O4", "mean": -1.8, "tensor": [[-1.98, -1.14, 0.33], [-1.1, -2.4, 0.34], [0.45, 0.47, -1.02]]}, {"site": "O5", "mean": -1.87, "tensor": [[-1.22, 0.26, -0.67], [0.44, -1.36, 1.03], [-0.69, 0.92, -3.02]]}, {"site": "O6", "mean": -1.82, "tensor": [[-1.95, 1.28, 0.24], [1.18, -2.46, -0.25], [0.41, -0.41, -1.05]]}, {"site": "O7", "mean": -1.61, "tensor": [[-1.46, 0.4, -0.6], [0.52, -1.6, 0.72], [-0.52, 0.46, -1.78]]}, {"site": "O8", "mean": -1.61, "tensor": [[-1.18, -0.06, 0.02], [0.15, -1.66, -0.81], [0.22, -0.77, -2.0]]}, {"site": "O9", "mean": -1.61, "tensor": [[-2.36, -0.47, 0.37], [-0.47, -1.22, 0.17], [0.4, 0.12, -1.24]]}], "infrared_active_frequencies_cm-1": [82, 103, 114, 119, 120, 137, 145, 156, 163, 172, 189, 198, 211, 212, 229, 235, 235, 250, 262, 273, 278, 292, 299, 309, 310, 321, 324, 351, 358, 368, 374, 394, 397, 400, 410, 415, 437, 439, 447, 468, 477, 490, 498, 514, 529, 543, 548, 559, 566, 582, 591, 660, 685, 705, 727, 758, 786, 974, 1021, 1036, 1060, 1099, 1106, 1134, 1152, 1156, 1162, 1184, 1206, 1214, 1217, 1236, 1249, 1259, 1341], "permittivity_that_each_adds": [0.01, 0.0, 0.01, 0.0, 0.01, 0.0, 0.04, 0.0, 0.01, 0.11, 0.05, 0.04, 0.0, 0.23, 0.0, 0.02, 0.06, 0.0, 0.32, 0.04, 0.4, 0.02, 0.3, 0.02, 0.01, 0.02, 0.0, 0.0, 0.01, 0.0, 0.01, 0.04, 0.01, 0.0, 0.05, 0.02, 0.06, 0.01, 0.01, 0.26, 0.01, 0.11, 0.0, 0.04, 0.01, 0.1, 0.0, 0.06, 0.0, 0.03, 0.0, 0.0, 0.02, 0.01, 0.0, 0.02, 0.0, 0.1, 0.01, 0.16, 0.0, 0.03, 0.15, 0.0, 0.01, 0.01, 0.0, 0.0, 0.0, 0.01, 0.0, 0.09, 0.03, 0.05, 0.0], "other_optical_frequencies_cm-1": [], "highest_polar_longitudinal_frequency_cm-1": 1342}, "ground_state": {"method": "r²SCAN", "program": "dft", "energy_above_hull_meV_per_atom": 8, "magnetic_order": "none"}, "notes_on_the_results": {"notes": ["Of the 3.32 that the ions add to the mean permittivity, 0.40 comes from the vibration at 278 cm⁻¹ (kinetic energy 52% O and 41% Ga), 0.32 from that at 262 cm⁻¹ (43% Ga, 42% O and 15% P) and 0.30 from that at 299 cm⁻¹ (58% O and 35% Ga). The lowest vibration that adds 0.1 or more is at 172 cm⁻¹ (61% O, 26% Ga and 13% P), and adds 0.11. The polar vibrations' mean frequency, weighted by what each adds and taken over inverse squares, is 319 cm⁻¹. That leaves out those under 172 cm⁻¹, which together add only 0.09.", "The lowest optical vibration's kinetic energy is 84% O, and the highest one's 60% O and 40% P.", "The remaining notes are on the crystal's structure and ground state.", "The crystal lies 8 meV per atom above another structure of this formula, one from the Materials Project in space group Cc too but with its atoms arranged differently."]}, "run_times": {"this_property": ["r²SCAN DFPT Γ-point phonons, permittivity and Born charges with their ground state (26 atoms, 36 k-points, further k-points of its own for the field's response): 2.0 min on 16 vCPUs (Intel Xeon)."]}}